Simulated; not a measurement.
{"material": "amorphous Hf₇₄Sr₂₆ oxide", "nominal_atomic_percent": {"Hf": 27.01, "O": 63.5, "Sr": 9.49}, "how_its_cells_were_made": "The learned potential PET-MAD-S 1.6 cooled 6 melts of about 100 atoms (starting temperature 4300 to 4500 K) at 94 to 99 K/ps, with its pressure corrected to DFT's, to 45% of their starting temperature, and then to 300 K in a few ps. VASP, in r²SCAN+rVV10 without spin, then relaxed each glass's atoms and volume at 0 K. Springs kept the hot anions from pairing. So fast a quench leaves more disorder than a real glass has, and the composition may really crystallise or unmix.", "cell": "Number 3 of 6. One cell's values scatter about the glass's.", "atoms_in_the_cell": {"Hf": 27, "O": 63, "Sr": 9}, "structure": {"method": "A learned potential's quench, last relaxed in r²SCAN+rVV10 by our DFT code.", "cubic_cell_side_angstrom": 11.12, "positions_angstrom": {"Hf": [[6.46, 9.58, 2.13], [1.42, 4.38, 1.5], [8.11, 8.28, 10.48], [3.49, 7.13, 2.59], [6.08, 6.86, 7.48], [0.97, 10.35, 6.7], [1.69, 10.69, 1.29], [10.51, 2.36, 10.13], [9.69, 5.47, 11.0], [9.48, 3.14, 2.31], [9.29, 1.32, 6.92], [4.92, 1.49, 7.75], [9.83, 10.85, 0.89], [6.69, 10.04, 7.34], [9.16, 7.0, 2.91], [0.96, 8.41, 4.07], [7.94, 3.73, 8.82], [3.64, 2.9, 10.91], [3.28, 5.83, 9.85], [6.63, 1.94, 4.33], [1.88, 0.28, 9.43], [2.15, 3.18, 7.53], [8.08, 4.84, 5.71], [11.07, 4.73, 4.76], [1.27, 7.87, 0.03], [4.52, 1.1, 2.03], [6.19, 7.19, 4.42]], "O": [[9.96, 4.18, 9.36], [0.44, 0.71, 10.9], [3.01, 0.84, 0.17], [7.61, 8.38, 3.49], [11.11, 9.33, 0.58], [10.76, 3.63, 0.6], [9.47, 7.01, 9.66], [3.63, 2.41, 6.46], [11.04, 6.41, 3.73], [0.34, 3.46, 3.05], [1.45, 3.8, 5.74], [0.79, 2.07, 8.62], [3.23, 7.1, 0.46], [4.67, 4.66, 10.64], [6.47, 8.31, 0.5], [5.58, 10.91, 8.78], [2.75, 10.85, 7.5], [5.71, 8.76, 6.2], [4.48, 7.09, 8.72], [9.08, 5.0, 1.88], [8.9, 7.29, 0.98], [5.92, 0.09, 3.38], [2.09, 4.26, 10.63], [7.81, 4.63, 10.62], [6.46, 3.65, 5.32], [5.87, 0.52, 6.24], [10.0, 5.56, 6.2], [11.03, 0.83, 6.05], [2.29, 9.69, 10.58], [1.68, 7.14, 9.36], [5.11, 6.0, 3.11], [8.24, 10.54, 2.02], [3.33, 2.0, 9.03], [7.61, 6.99, 6.06], [9.22, 1.7, 0.62], [0.53, 8.41, 6.19], [2.71, 7.47, 4.48], [2.83, 2.91, 1.66], [2.86, 4.9, 8.03], [2.46, 5.44, 2.79], [8.34, 1.29, 5.19], [5.39, 10.72, 0.87], [7.69, 5.86, 3.87], [0.08, 0.31, 2.38], [7.56, 2.61, 2.69], [0.35, 10.4, 8.55], [4.71, 2.32, 3.63], [6.26, 2.54, 8.69], [1.63, 10.21, 4.74], [8.65, 10.13, 10.46], [7.07, 8.38, 8.63], [4.97, 6.28, 5.93], [4.98, 8.56, 3.23], [5.37, 2.36, 0.67], [1.95, 8.67, 2.16], [2.95, 0.12, 2.76], [8.92, 1.72, 9.0], [0.41, 6.16, 0.73], [9.36, 3.79, 4.35], [8.76, 3.26, 6.96], [10.25, 8.69, 3.33], [7.16, 5.21, 7.75], [8.58, 10.43, 6.96]], "Sr": [[7.02, 0.97, 10.65], [6.37, 4.57, 1.46], [4.63, 9.11, 10.26], [8.99, 10.33, 4.31], [9.68, 7.61, 7.38], [2.64, 7.08, 6.93], [1.46, 1.55, 4.07], [4.13, 10.23, 4.85], [4.04, 4.32, 4.71]]}}, "density": {"method": "The volume that VASP's r²SCAN+rVV10 gave after the learned potential's quench.", "known_error": "It was 4% from the measured density (root mean square) in 45 oxide glasses and dense films.", "g_per_cm3": 7.99}, "thermal_conductivity": {"method": "Calculated by the harmonic theory of Allen and Feldman, in r²SCAN+rVV10 without spin, by our plane-wave PAW DFT code. That relaxed the cell's atoms again at its volume, to 0.003 eV/Å, and found its force constants by perturbation theory, at 500 eV and Γ. They were interpolated to 4×4×4 wavevectors, with the long-ranged forces of the Born charges. A mode's diffusivity sums its couplings to the others by the heat flux, and we gave that sum's delta function a Gaussian's standard deviation of 1 meV, which is four spacings of the lower half of the modes. The modes have Bose–Einstein statistics, and the structure is frozen at every temperature. Anharmonicity, the long free paths of sound waves, any electrons' heat and a film's interfaces are left out.", "known_error": "It usually reads low, and it failed its check on films. For about 55 bulk oxide glasses at room temperature, it gave a median 0.8 of the measured value, and 0.65 to 1.1 for eight in ten. About a quarter of those were measured as diffusivities, which we multiplied by our own heat capacities. For 19 oxide and nitride films the median was 0.8 too, but that range was 0.5 to 1.6, and it predicted the changes between one laboratory's films no better than assuming none. In–Zn and In–Ga–Zn oxides read 0.45 to 0.75, and no oxide of Hf or Zr could be checked. Other temperatures are nearly unchecked, and the cold values can be much lower still, as Si₃N₄'s was at 100 K.", "at_300_k_w_per_m_k": 0.732, "along_x_y_and_z_at_300_k_w_per_m_k": [0.67, 0.775, 0.753], "by_temperature_w_per_m_k": {"100 K": 0.396, "150 K": 0.525, "200 K": 0.619, "250 K": 0.686, "300 K": 0.732, "400 K": 0.789, "500 K": 0.821, "600 K": 0.839}}, "dielectric_response": {"method": "Perturbation theory in r²SCAN+rVV10 by our DFT code, on a shifted 2×2×2 mesh, with the ions' part from the harmonic modes at Γ. One soft mode can dominate that part in a cell.", "known_error": "These weren't themselves checked against measurements. In 356 oxide cells both constants were a median 2% above those of a method in VASP, whose static constant erred by about 25% against measured oxides. That one was 1.6 to 1.8 times too high for five of nine films with much La or Zr, and only 0.4 to 0.6 of the four highest measured constants, those of Nb₂O₅, SrTa₂O₆, LaLuO₃ and a bismuth borate.", "electronic_dielectric_constant": 3.9, "static_dielectric_constant": 15.2, "mean_born_charges_e": {"Hf": 4.7, "O": -2.39, "Sr": 2.63}}, "run_times": ["r²SCAN+rVV10 relaxation, perturbation theory with a field and Allen–Feldman sums in our DFT code (99 atoms): 838 s on 16 vCPUs (AMD EPYC)."]}